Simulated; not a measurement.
{"formula": "TlCaTeI", "space_group": "R3m", "property": "refractive index and optical absorption", "method": {"name": "r²SCAN with spin–orbit coupling, by independent particles, with the shift that would give HSE06's gap without the coupling, and without excitons, local fields or phonons", "program": "dft", "known_error": "In our tests it missed 15 measured gaps of compounds of Tl, Pb or Bi by 0.4 eV on average, mostly too low, and eight refractive indices were 4% too high."}, "notes": ["Each transition is smeared by 0.1 eV, which limits how well an onset is placed.", "Local fields would lower the index and the absorption most for light polarised perpendicular to its layers. In our tests on four layered semiconductors, that index less the one within the layers was 0.2 to 0.6 too high, so a large birefringence may be half the real one, and a small one many times too small or of the wrong sign.", "In our tests on five halides of Tl or Pb, HSE06's gap with the coupling was 0.4 to 1.0 eV narrower than the measured one.", "The remaining notes are on the crystal's structure and ground state.", "Without spin–orbit coupling, the gap in r²SCAN+rVV10 of a halide of Tl or Pb is typically about 10% too narrow.", "With spin–orbit coupling a gap in r²SCAN+rVV10 is usually too narrow, so it needn't be nearer the real one than the gap without."], "values": {"refractive_index_at_long_wavelengths": 2.48, "electronic_permittivity": 6.16, "refractive_index_at_589_nm": 2.74, "refractive_index_at_589_nm_by_polarisation": {"across c": 2.73, "along c": 2.77}, "birefringence_at_long_wavelengths": 0.045, "birefringence_at_589_nm": 0.039, "abbe_number": null, "onset_of_direct_absorption_at_1_per_μm_eV": 2.8, "onset_above_band_gap_eV": 0.63, "onset_of_direct_absorption_at_10_per_μm_eV": 3.11, "direct_absorption_at_589_nm_per_μm": 0, "efficiency_of_an_ideal_solar_cell_0.5_μm_thick_by_direct_absorption_percent": 6.1}, "structure": {"cell": {"a": 4.51, "c": 25.328}, "sites": [["Tl", "3a", 0, 0, 0], ["Ca", "3a", 0, 0, 0.1878], ["Te", "3a", 0, 0, 0.5886], ["I", "3a", 0, 0, 0.7801]], "relaxed_in": "r²SCAN+rVV10", "starting_structure": "a calculated one from the Alexandria database"}, "ground_state": {"method": "r²SCAN+rVV10", "program": "dft", "energy_above_hull_meV_per_atom": 34, "magnetic_order": "none"}, "notes_on_the_results": {"notes": ["Every transition is moved up by 0.13 eV, which without the coupling would make the least direct gap 2.98 eV, as in HSE06. The coupling narrows r²SCAN's least direct gap by 0.35 eV, to 2.51 eV, which the shift makes 2.64 eV. It narrows r²SCAN's band gap by 0.47 eV, and the same change turns the 2.64 eV in HSE06 into 2.17 eV.", "The polarisations' onsets lie close together: their spread, from where one reaches 1 per μm to where all do, is 0.06 eV.", "Up to 10 eV, the mean ε₂, smoothed by 0.1 eV, has peaks of 10 at 4.3 eV, 9.9 at 4.9 eV and 4.0 at 7.9 eV.", "The mean index rises by 0.2734 from 656 to 486 nm, for an Abbe number of 6.4, which doesn't count, since the crystal absorbs at or near those wavelengths.", "Sunlight (AM1.5G) offers 11.2 mA/cm² above the band gap of 2.17 eV, of which a film 500 nm thick on a mirror, with no reflection at its front, absorbs 3.6 by direct transitions. With only the radiative loss of a perfect absorber with that gap, a film's efficiency would be 6.1%. With so indirect a gap a real film also absorbs with a phonon's help, as silicon does, and could be far more efficient.", "Without the coupling, by the same functional and shift, absorption would reach 1 per μm at 3.32 eV, which is 0.68 eV above its band gap of 2.64 eV; the spread between polarisations would be 0.30 eV; the index at 589 nm would be 2.66; the Abbe number would be 8.6; a film's efficiency would be 2.4%."]}, "run_times": {"this_property": ["r²SCAN single point, 2 runs (4 atoms): 7 s (64 k-points) and 9 s (256 k-points) on 4 vCPUs (Intel Xeon).", "r²SCAN single point with band energies, 4 runs (4 atoms, 64 k-points): from 7 s to 12 s (both of those: bands at 19 k-points) on 4 vCPUs (Intel Xeon), summing to 37 s.", "HSE06 single point with band energies (4 atoms, 64 k-points, bands at 3 k-points): 21 s on 16 vCPUs (Intel Xeon).", "r²SCAN+SOC single point with band energies (4 atoms, 64 k-points, with a search for the band edges over many further k-points): 14 s on 16 vCPUs (Intel Xeon).", "r²SCAN+SOC single point with independent-particle optics (4 atoms, 108 k-points, 13,500-point k-mesh for the optics, 118 bands): 7.2 min on 16 vCPUs (Intel Xeon).", "r²SCAN single point with independent-particle optics (4 atoms, 108 k-points, 13,500-point k-mesh for the optics, 59 bands): 44 s on 16 vCPUs (AMD EPYC).", "r²SCAN single point with independent-particle optics (4 atoms, 108 k-points, 59 bands, k·p interpolation between the k-points): 50 s on 4 vCPUs (Intel Xeon).", "Together these used 2.4 vCPU-hours."]}}